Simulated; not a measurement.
{"material": "AlN with Mg on 4.17% of the cation sites and Sn on 4.17% of the cation sites, stress-free", "wanted": "its permittivity, stiffness and piezoelectric constants", "series": ["AlN with 2 Mg on cation sites and 2 X on cation sites, in a cell of 48 formula units, stress-free: the element X changes", "AlN with 2 X on cation sites and 2 Sn on cation sites, in a cell of 48 formula units, stress-free: the element X changes", "AlN with n Mg on cation sites and n Sn on cation sites, in a cell of 48 formula units, stress-free: the number n changes"], "method": "Plane-wave PAW DFT in our DFT code, at 0 K, in a neutral periodic cell of 48 formula units, Al44Mg2Sn2N48, with a smooth cutoff centred at 570 eV (510 in HSE06). Structures were searched with the learned potential PET-MAD, and relaxed on the forces of r²SCAN+rVV10. The cations are in one fixed quasi-random arrangement. The cell's a and c are relaxed, and it keeps its hexagonal shape. Values in r²SCAN, PBEsol, LDA and HSE06 are each relaxed again in that functional, on its own lattice. Gaps are between the last filled and the first empty level on four k-points that include Γ, after a search for lower electronic states. Optical permittivities and Born charges are by perturbation theory, on k-points that our DFT code refines. The ions' harmonic response, the stiffness and the Berry phases are by finite differences on the k-point (¼, ¼, ¼), and in HSE06 on those four points.", "definitions": "Permittivities are relative and at fixed strain, stiffnesses are at fixed field, and piezoelectric constants are the proper ones. All are those of one domain, with no part from moving walls, hopping defects or a change of phase. Axis 3 is c, from a cation to the anion that it bonds along c, and the tensors are averaged about it. d33f = e33/C33 and e31f = e31 − e33·C13/C33 are a clamped film's, kt² = e33²/(e33² + ε₀·ε33·C33), and the sound speed is the longitudinal one at open circuit. The effective polar frequency is that at which one vibration with all the Born charges' strength would give the ions' part of the permittivity. The shifts are means along axis 3, for a field or a strain along it, and linearity is tested only there. Coordinations are Hoppe's effective ones.", "known_errors": ["Mean errors of r²SCAN+rVV10 against measurements at room temperature, with marks that were set beforehand: undoped wurtzites' stiffness, 5% on 15 values (mark 10%); undoped wurtzites' piezoelectric constants, 17% on 6 values (mark 20%); undoped wurtzites' static permittivity, 8% on 5 values (mark 15%); AlScN's stiffness, 5% on 14 values (mark 10%) and 8% on 6 changes with doping (mark 50%); AlScN's piezoelectric constants e, 10% on 11 values (mark 20%) and 22% on 2 changes with doping (mark 50%); AlScN's piezoelectric constants d, 13% on 7 values (mark 30%); d33 in wurtzite alloys other than AlScN, 57% on 4 values (mark 30%), which misses; their gain in d33, 37% on 6 changes with doping (mark 50%); AlN alloys' coupling, 36% on 7 values (mark 30%) and 65% on 2 changes with doping (mark 50%), which misses; AlN alloys' sound speed, 6% on 5 values (mark 7%) and 20% on 3 changes with doping (mark 50%); AlN alloys' static permittivity, 19% on 8 values (mark 20%); wurtzites' optical permittivity, 12% on 11 values (mark 10%) and 37% on 5 changes with doping (mark 50%), which misses.", "For AlN and its alloys alone, the sizes were off by these amounts: static permittivity −35 to +15% (9 values); constants e −13 to +24% (14 values); constants d −22 to +28% (9 values); coupling −4 to +94% (7 values); stiffness −16 to +14% (19 values); optical permittivity −6 to −3% (3 values).", "Most alloys' measured values are films' or resonators', and laboratories differ by up to about half, so that error may not all be the method's. Strained films, GaN's piezoelectric constants and hosts other than AlN, GaN and ZnO weren't checked against measurements.", "Against denser k-meshes, in three alloys, the semilocal permittivities, stiffnesses and e33 moved by 0.2% at most, and the shears' e by under 2%.", "In 8 polar cells VASP, along our DFT code's patterns of shifts, differed on average by 12.6% in the ions' part of ε33, 1.2% in e33 and 0.3% in C33.", "In 12 nitride alloys, the standard deviation between two or three quasi-random arrangements was 0 to 8% in e33, 1 to 12% in d33f and 0 to 5% in ε33."], "phases": {"wurtzite": {"static_permittivity_33": {"r²SCAN+rVV10": 9.41, "r²SCAN": 9.44, "PBEsol": 10.09, "LDA": 9.81, "HSE06": 9.38}, "static_permittivity_11": {"r²SCAN+rVV10": 7.94, "r²SCAN": 7.96, "PBEsol": 8.47, "LDA": 8.26, "HSE06": 7.89}, "optical_permittivity_33": {"r²SCAN+rVV10": 4.5, "r²SCAN": 4.49, "PBEsol": 4.91, "LDA": 4.8, "HSE06": 4.41}, "optical_permittivity_11": {"r²SCAN+rVV10": 4.3, "r²SCAN": 4.29, "PBEsol": 4.67, "LDA": 4.57, "HSE06": 4.22}, "e33_C_per_m2": {"r²SCAN+rVV10": 1.54, "r²SCAN": 1.49, "PBEsol": 1.6, "LDA": 1.66, "HSE06": 1.55}, "e31_C_per_m2": {"r²SCAN+rVV10": -0.61, "r²SCAN": -0.59, "PBEsol": -0.65, "LDA": -0.67, "HSE06": -0.61}, "e15_C_per_m2": {"r²SCAN+rVV10": -0.34, "r²SCAN": -0.32, "PBEsol": -0.36, "LDA": -0.38, "HSE06": -0.34}, "d33_pm_per_V": {"r²SCAN+rVV10": 5.6, "r²SCAN": 5.4, "PBEsol": 6.5, "LDA": 6.4, "HSE06": 5.7}, "d31_pm_per_V": {"r²SCAN+rVV10": -2.3, "r²SCAN": -2.2, "PBEsol": -2.7, "LDA": -2.7, "HSE06": -2.3}, "d15_pm_per_V": {"r²SCAN+rVV10": -2.9, "r²SCAN": -2.8, "PBEsol": -3.5, "LDA": -3.5, "HSE06": -2.9}, "d33f_pm_per_V": {"r²SCAN+rVV10": 4.22, "r²SCAN": 4.1, "PBEsol": 4.77, "LDA": 4.72, "HSE06": 4.29}, "e31f_C_per_m2": {"r²SCAN+rVV10": -1.06, "r²SCAN": -1.02, "PBEsol": -1.15, "LDA": -1.2, "HSE06": -1.08}, "thickness_coupling_kt2_percent": {"r²SCAN+rVV10": 7.2, "r²SCAN": 6.8, "PBEsol": 7.9, "LDA": 8.3, "HSE06": 7.4}, "C33_GPa": {"r²SCAN+rVV10": 364, "r²SCAN": 364, "PBEsol": 336, "LDA": 352, "HSE06": 362}, "C11_GPa": {"r²SCAN+rVV10": 388, "r²SCAN": 387, "PBEsol": 360, "LDA": 377, "HSE06": 388}, "C12_GPa": {"r²SCAN+rVV10": 137, "r²SCAN": 134, "PBEsol": 132, "LDA": 139, "HSE06": 137}, "C13_GPa": {"r²SCAN+rVV10": 106, "r²SCAN": 104, "PBEsol": 105, "LDA": 111, "HSE06": 108}, "C44_GPa": {"r²SCAN+rVV10": 115, "r²SCAN": 116, "PBEsol": 105, "LDA": 109, "HSE06": 116}, "sound_speed_along_c_km_per_s": {"r²SCAN+rVV10": 10.6, "r²SCAN": 10.59, "PBEsol": 10.26, "LDA": 10.4, "HSE06": 10.58}, "gap_eV": {"r²SCAN+rVV10": 3.88, "r²SCAN": 3.88, "PBEsol": 3.23, "LDA": 3.43, "HSE06": 4.73}, "lattice_constants_A": {"r²SCAN+rVV10": [3.129, 5.011], "r²SCAN": [3.133, 5.018], "PBEsol": [3.138, 5.021], "LDA": [3.113, 4.983], "HSE06": [3.13, 5.006]}, "what_explains_them_in_r²SCAN+rVV10": {"c_over_a": 1.601, "mean_u": 0.3818, "least_and_most_buckling_of_a_column_A": [0.51, 0.62], "volume_per_cation_site_A3": 21.25, "density_g_per_cm3": 3.494, "by_element": {"Al": {"coordination": 4.0, "bond_A": 1.892, "bader_charge_e": 2.5, "born_charge_11_33_e": [2.54, 2.69], "shift_against_N_pm_per_MV_per_cm": 0.21, "shift_against_N_pm_per_percent_of_strain": 0.91}, "Mg": {"coordination": 4.0, "bond_A": 2.036, "bader_charge_e": 1.69, "born_charge_11_33_e": [1.82, 1.91], "shift_against_N_pm_per_MV_per_cm": 0.22, "shift_against_N_pm_per_percent_of_strain": 1.32}, "Sn": {"coordination": 4.0, "bond_A": 2.039, "bader_charge_e": 2.04, "born_charge_11_33_e": [3.12, 3.43], "shift_against_N_pm_per_MV_per_cm": 0.29, "shift_against_N_pm_per_percent_of_strain": 1.64}, "N": {"coordination": 3.9, "bond_A": 1.9, "bader_charge_e": -2.45, "born_charge_11_33_e": [-2.53, -2.69]}}, "effective_polar_frequency_11_33_per_cm": [661, 604], "ions'_part_of_the_permittivity_33": {"linear": 4.91, "between fields of ±1 MV/cm": 4.91}, "with_the_ions_clamped": {"e33_C_per_m2": -0.43, "C33_GPa": 460}, "ions'_part_of_e33_C_per_m2": {"linear": 1.96, "between strains of ±0.5%": 1.97}}}}, "changes": {"from": "AlN, stress-free", "the wurtzite phase's static permittivity along c": {"r²SCAN+rVV10": 0.26, "r²SCAN": 0.27, "PBEsol": 0.3, "LDA": 0.28, "HSE06": 0.23, "methods_agree_on_the_sign": "yes"}, "the wurtzite phase's e33, in C/m²": {"r²SCAN+rVV10": 0.03, "r²SCAN": 0.03, "PBEsol": 0.01, "LDA": 0.02, "HSE06": 0.02, "methods_agree_on_the_sign": "too close to tell"}, "the wurtzite phase's d33 with its plane clamped, in pm/V": {"r²SCAN+rVV10": 0.3, "r²SCAN": 0.29, "PBEsol": 0.29, "LDA": 0.29, "HSE06": 0.27, "methods_agree_on_the_sign": "yes"}, "the wurtzite phase's thickness coupling kt², in %": {"r²SCAN+rVV10": 0.4, "r²SCAN": 0.4, "PBEsol": 0.3, "LDA": 0.4, "HSE06": 0.3, "methods_agree_on_the_sign": "yes"}, "the wurtzite phase's C33, in GPa": {"r²SCAN+rVV10": -20, "r²SCAN": -20, "PBEsol": -18, "LDA": -19, "HSE06": -19, "methods_agree_on_the_sign": "yes"}}, "r²SCAN+rVV10_structure_of_the_wurtzite_phase": {"cell_A": [[9.387, 0.0, 0.0], [0.0, 10.84, 0.0], [0.0, 0.0, 10.022]], "fractional_positions": {"Al": "0.0000 0.0012 0.9992; 0.1665 0.2493 0.9989; 0.0008 0.1664 0.2494; 0.1630 0.4149 0.2449; 0.9997 0.9993 0.4996; 0.1650 0.2467 0.5001; 0.0001 0.1667 0.7491; 0.1631 0.4154 0.7548; 0.9987 0.5002 0.9995; 0.1650 0.7509 0.9996; 0.0043 0.6664 0.2513; 0.1647 0.9178 0.2499; 0.9946 0.4995 0.5024; 0.1620 0.7553 0.5008; 0.0010 0.6659 0.7498; 0.1663 0.9182 0.7514; 0.3325 0.0009 0.9980; 0.4999 0.2486 0.0006; 0.3317 0.1678 0.2500; 0.5003 0.4102 0.2429; 0.5017 0.2438 0.5000; 0.3343 0.1643 0.7498; 0.3335 0.4997 0.0021; 0.4983 0.7522 0.9937; 0.3282 0.6701 0.2461; 0.4989 0.9221 0.2505; 0.5011 0.7567 0.5063; 0.3303 0.6705 0.7541; 0.4989 0.9194 0.7513; 0.6674 0.0005 0.9990; 0.8335 0.2488 0.9985; 0.6677 0.1649 0.2494; 0.8371 0.4116 0.2504; 0.6682 0.9985 0.4998; 0.8333 0.2477 0.5002; 0.6657 0.1647 0.7483; 0.8343 0.4158 0.7503; 0.6671 0.4969 0.9956; 0.8365 0.7522 0.9940; 0.8363 0.9220 0.2509; 0.6737 0.4967 0.5074; 0.8371 0.7528 0.5058; 0.6686 0.6668 0.7510; 0.8344 0.9185 0.7500", "Mg": "0.3327 0.0015 0.4986; 0.5021 0.4129 0.7549", "Sn": "0.3331 0.4990 0.4994; 0.6667 0.6680 0.2500", "N": "0.0001 0.0022 0.1885; 0.1651 0.2503 0.1881; 0.9989 0.1656 0.4398; 0.1526 0.4125 0.4350; 0.9999 0.0009 0.6904; 0.1664 0.2509 0.6909; 0.0001 0.1669 0.9392; 0.1657 0.4171 0.9444; 0.9980 0.5012 0.1899; 0.1648 0.7506 0.1888; 0.9986 0.6647 0.4417; 0.1543 0.9127 0.4352; 0.0002 0.4993 0.6914; 0.1651 0.7515 0.6908; 0.0004 0.6659 0.9396; 0.1647 0.9162 0.9426; 0.3316 0.0011 0.1905; 0.5011 0.2453 0.1903; 0.3320 0.1804 0.4350; 0.5144 0.4124 0.4357; 0.3317 0.9982 0.7033; 0.5001 0.2380 0.6858; 0.3328 0.1678 0.9417; 0.4990 0.4160 0.9576; 0.3325 0.5011 0.1968; 0.4893 0.7562 0.1839; 0.3340 0.6792 0.4363; 0.5124 0.9121 0.4355; 0.3222 0.5058 0.7009; 0.4995 0.7501 0.6950; 0.3317 0.6671 0.9431; 0.5012 0.9178 0.9417; 0.6683 0.9991 0.1889; 0.8342 0.2482 0.1894; 0.6694 0.1643 0.4388; 0.8338 0.4144 0.4396; 0.6682 0.9978 0.6905; 0.8333 0.2495 0.6902; 0.6671 0.1664 0.9398; 0.8345 0.4154 0.9404; 0.6700 0.4898 0.1871; 0.8453 0.7565 0.1859; 0.6677 0.6656 0.4545; 0.8339 0.9156 0.4404; 0.6778 0.5049 0.6913; 0.8354 0.7518 0.6940; 0.6675 0.6669 0.9444; 0.8340 0.9179 0.9397"}}, "run_times": ["one phase's search with PET-MAD, and its r²SCAN+rVV10 relaxations in our DFT code, 2 runs (96 atoms): 148 to 200 s each on 8 vCPUs (AMD EPYC, Intel Xeon).", "r²SCAN+rVV10 relaxations and responses to fields and strains, for 1 phase, in our DFT code (96 atoms): 1,032 s on 16 vCPUs (Intel Xeon).", "the phases relaxed again in r²SCAN, in our DFT code, with steps from PET-MAD (96 atoms): 56 s on 8 vCPUs (Intel Xeon).", "r²SCAN relaxations and responses to fields and strains, for 1 phase, in our DFT code (96 atoms): 539 s on 16 vCPUs (Intel Xeon).", "the phases relaxed again in PBEsol, in our DFT code, with steps from PET-MAD (96 atoms): 41 s on 8 vCPUs (AMD EPYC).", "PBEsol relaxations and responses to fields and strains, for 1 phase, in our DFT code (96 atoms): 420 s on 16 vCPUs (Intel Xeon).", "the phases relaxed again in LDA, in our DFT code, with steps from PET-MAD (96 atoms): 31 s on 8 vCPUs (Intel Xeon).", "LDA relaxations and responses to fields and strains, for 1 phase, in our DFT code (96 atoms): 822 s on 16 vCPUs (Intel Xeon).", "HSE06 relaxations and responses to fields and strains, for 1 phase, in our DFT code (96 atoms): 4,167 s on 16 vCPUs (Intel Xeon)."]}